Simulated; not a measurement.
{"formula": "LiAlO2", "space_group": "I4_1/amd", "property": "refractive index and optical absorption", "method": {"name": "r²SCAN by independent particles, moved to HSE06's gap, without excitons, local fields, phonons or spin–orbit coupling", "program": "dft", "known_error": "In our tests on 54 crystals with direct gaps over 1.2 eV, it missed the refractive index measured below the gap by 3% on average, while Abbe numbers were about a quarter too high, and absorption near the edge was often only half the measured."}, "notes": ["The onsets share the error of HSE06's gap. In our tests on 19 crystals other than halides to which it gave over 6 eV, HSE06 missed the measured gap, mostly an edge of absorption, by 0.65 eV on average, and was usually too narrow.", "The remaining notes are on the crystal's structure and ground state.", "The gap in r²SCAN is typically 20 to 30% too narrow, by our tests."], "values": {"refractive_index_at_long_wavelengths": 1.69, "electronic_permittivity": 2.86, "refractive_index_at_589_nm": 1.7, "refractive_index_at_589_nm_by_polarisation": {"across c": 1.7, "along c": 1.71}, "birefringence_at_long_wavelengths": 0.014, "birefringence_at_589_nm": 0.014, "abbe_number": 88, "onset_of_direct_absorption_at_1_per_μm_eV": 8.32, "onset_above_band_gap_eV": 0.22, "onset_of_direct_absorption_at_10_per_μm_eV": 8.76, "direct_absorption_at_589_nm_per_μm": 0, "efficiency_of_an_ideal_solar_cell_0.5_μm_thick_by_direct_absorption_percent": 0.0}, "measured": ["Measured on LiAlO2 (phase not stated): refractive index 1.606 (at 589 nm, along c).", "Measured on LiAlO2 (γ, P41212): refractive index 1.6197 (single crystal, at 633 nm, in the basal plane).", "Measured on LiAlO2 (γ, P41212): refractive index 1.6014 (single crystal, at 633 nm, along c).", "Measured on LiAlO2 (orthorhombic, Pna21): refractive index 1.615 (at 589 nm, greatest principal value).", "Measured on LiAlO2 (phase not stated): refractive index 1.624 (at 589 nm, in the basal plane)."], "structure": {"origin_choice": 2, "cell": {"a": 3.866, "c": 8.303}, "sites": [["Li", "4a", 0, 0.75, 0.125], ["Al", "4b", 0, 0.25, 0.375], ["O", "8e", 0, 0.25, 0.1488]], "relaxed_in": "r²SCAN", "starting_structure": "a calculated one from the Open Quantum Materials Database"}, "ground_state": {"method": "r²SCAN", "program": "dft", "energy_above_hull_meV_per_atom": 32, "magnetic_order": "none"}, "notes_on_the_results": {"notes": ["Every transition is moved up by 0.93 eV, which makes the least direct gap 8.32 eV, as in HSE06. The band gap in HSE06 is 8.10 eV, and without phonons nothing is absorbed between the two.", "The transition across r²SCAN's least direct gap, at Γ, is allowed: its Kane energy 2|p|²/m is 13.58 eV, as a mean over polarisations (13 across c and 15 along c). That is summed over the 3 transitions within about 0.03 eV of the lowest.", "Up to 15 eV, the mean ε₂, smoothed by 0.1 eV, has peaks of 3.9 at 11.7 eV and 4.9 at 13.2 eV.", "The remaining notes are on the crystal's structure and ground state.", "The crystal lies 32 meV per atom above another structure of this formula, a measured one (COD 9009880) in space group R-3m."]}, "run_times": {"this_property": ["HSE06 single point with band energies (8 atoms, 75 k-points, bands at 2 k-points): 6 s on 16 vCPUs (AMD EPYC).", "r²SCAN single point with independent-particle optics (8 atoms, 245 k-points, 38 bands, k·p interpolation between the k-points): 17 s on 4 vCPUs (AMD EPYC).", "r²SCAN single point with independent-particle optics (8 atoms, 245 k-points, 1 k-point for the optics, 15 empty bands): 5 s on 4 vCPUs (AMD EPYC).", "Together these used 3.1 vCPU-minutes."]}}